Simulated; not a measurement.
{"formula": "Sr2YRhO6", "space_group": "Fm-3m", "property": "relaxed structure and formation energy", "method": {"name": "r²SCAN", "program": "dft", "known_error": "On oxides and halides in our tests, it missed measured formation enthalpies by 0.07 eV per atom and volumes by 1% on average. Its competing phases and elements may have used any of our builds. Put on one zero, their energies agreed within 0.13 meV per atom in nine of ten, but about one magnetic run in fifty ended in another state."}, "notes": ["A learned potential took the relaxation's first steps, and DFT finished it. No distortion of lower symmetry was looked for, except any that an order of spins or orbitals brings, so the crystal may be unstable against one.", "The hull is built from a list of measured and predicted phases of these elements, in the same method. Most of those were relaxed by a learned potential and then loosely by DFT, which in a few left the potential's cell as it was.", "In our tests the cohesive energies of 22 transition metals missed by 0.4 eV per atom on average, and a compound carries its elements' errors in proportion.", "The states at the Fermi level are averaged over about 0.1 eV.", "The formation energy is relative to fcc Sr (ferromagnetic in r²SCAN, unlike the real metal; the moments lower that metal by about 8 meV per Sr atom), hcp Y (ferromagnetic in r²SCAN, unlike the real metal; the moments lower that metal by about 40 meV per Y atom), fcc Rh and O₂ molecules.", "Without a U, r²SCAN can turn an insulating oxide or halide with moments into a metal.", "The calculation leaves out spin–orbit coupling, which is strong on Rh, and can change or remove the moments, and with them the order and any gap.", "r²SCAN can give a metal moments that are too large, or that the real one lacks, and can choose the wrong order."], "caution": "Some of these results are doubtful; see the notes after them.", "structure": {"cell": {"a": 8.205}, "sites": [["Sr", "8c", 0.25, 0.25, 0.25], ["Y", "4a", 0, 0, 0], ["Rh", "4b", 0.5, 0.5, 0.5], ["O", "24e", 0.2646, 0, 0]], "relaxed_in": "r²SCAN", "before_relaxation": {"source": "a calculated one from the Alexandria database", "space_group": "Fm-3m", "cell": {"a": 8.309}, "sites": [["Sr", "8c", 0.25, 0.25, 0.25], ["Y", "4a", 0, 0, 0], ["Rh", "4b", 0.5, 0.5, 0.5], ["O", "24e", 0.2637, 0, 0]]}}, "values": {"formation_energy_eV_per_atom": -2.511, "energy_above_hull_meV_per_atom": 33, "cohesive_energy_eV_per_atom": 5.53, "band_gap_eV": 0.0, "states_at_fermi_level_per_eV_per_atom": 0.32, "unenhanced_sommerfeld_coefficient_mJ_per_K2_per_mol_of_atoms": 0.75, "density_g_per_cm3": 5.57, "volume_Å3_per_atom": 13.81, "magnetic_order": "ferromagnetic", "kind_of_order_is_decided_in_this_method": true, "net_moment_μB_per_formula_unit": 2.0, "dimensions_of_bonding": 3, "is_polar": false, "nearest_neighbours_Å": {"Rh–O": 1.93, "Y–O": 2.17, "Sr–O": 2.9}, "neighbours": {"Sr": "12 O at 2.90 Å [SrO₁₂ cuboctahedron]", "Y": "6 O at 2.17 Å [YO₆ octahedron]", "Rh": "6 O at 1.93 Å [RhO₆ octahedron]", "O": "1 Rh at 1.93 Å, 1 Y at 2.17 Å and 4 Sr at 2.90 Å"}, "shortest_distances_of_other_pairs_Å": {"Sr–Y": 3.55, "Sr–Rh": 3.55}, "lowest_mixture_of_other_formulas": [{"formula": "Sr2RhO4", "space_group": "I4_1/acd", "share_of_atoms": 0.525, "formation_energy_eV_per_atom": -2.217, "structure_is_from": "the Materials Project"}, {"formula": "Y2O3", "space_group": "Ia-3", "share_of_atoms": 0.188, "formation_energy_eV_per_atom": -3.871, "structure_is_from": "the Materials Project"}, {"formula": "SrO2", "space_group": "C2/c", "share_of_atoms": 0.15, "formation_energy_eV_per_atom": -2.097, "structure_is_from": "OQMD"}, {"formula": "Y2Rh2O7", "space_group": "Fd-3m", "share_of_atoms": 0.138, "formation_energy_eV_per_atom": -2.32, "structure_is_by_analogy": true}], "energy_above_that_mixture_meV_per_atom": 12}, "notes_on_the_results": {"notes": ["Through its 12 O, Sr shares faces with 6 Sr, 4 Y and 4 Rh, and corners with 12 Sr. Through its 6 O, Y shares faces with 8 Sr, and corners with 6 Rh. Through its 6 O, Rh shares faces with 8 Sr, and corners with 6 Y.", "The crystal lies 33 meV per atom above another structure of this formula, one from Alexandria in space group P2_1/c. That structure has a formation energy of −2.544 eV per atom and 13.6 Å³ per atom, and is listed with 20 atoms in its primitive cell. On its own mesh of k-points, that structure's gap is zero in r²SCAN (a full calculation may find another magnetic order, and a gap that differs by about 1 eV).", "The SrO₂ in the mixture lies 9 meV per atom below a measured form, which is in space group I4/mmm (COD 1010114).", "The Rh ions lie on a symmetry axis and, by a rough count from the net moment, may have their d level partly filled. Uniform strains that split it led to no clearly lower state, but no run started from a Jahn–Teller distortion that alternates from ion to ion. So r²SCAN could have missed a gap that needs such a distortion, or an order of the orbitals or charges."]}, "run_times": {"relaxation_and_ground_state": ["The learned potential PET-MAD, first guess at the structure, which DFT may not use (10 atoms): 11 s on 4 vCPUs (Intel Xeon).", "r²SCAN single point, 13 runs: from 6 s (10 atoms, 6×6×6 k-mesh, light settings) to 22 s (20 atoms, 108 k-points, spin-polarised, light settings) on 4 vCPUs (AMD EPYC), summing to 2.3 min.", "r²SCAN single point, 3 runs (spin-polarised): from 22 s (40 atoms, 64 k-points, light settings) to 47 s (40 atoms, 256 k-points) on 16 vCPUs (AMD EPYC), summing to 93 s.", "r²SCAN relaxation, 3 runs (spin-polarised): from 9 s (10 atoms, 7×7×7 k-mesh, 4 steps) to 32 s (20 atoms, 392 k-points, 6 steps) on 16 vCPUs (AMD EPYC), summing to 70 s.", "r²SCAN single point with band energies (10 atoms, 1,024 k-points, bands at 72 k-points, spin-polarised): 11 s on 16 vCPUs (AMD EPYC).", "r²SCAN single point with band energies (10 atoms, 1,024 k-points, bands at 5 k-points, spin-polarised): 12 s on 4 vCPUs (AMD EPYC).", "Together these used 57 vCPU-minutes."]}}